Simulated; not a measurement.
{"formula": "K2SrCd2S4", "space_group": "C2/m", "property": "electric field gradients and quadrupole couplings", "method": {"name": "r²SCAN+rVV10", "program": "dft", "known_error": "In our tests on 74 crystals, 83 quadrupole couplings of various elements lay typically 10% from the measured ones, and within 25% four times in five, though small ones can be far off."}, "notes": ["The gradients are for atoms at rest. Vzz is the tensor's principal value of largest size. A coupling is the size of eQVzz/h, for the isotope's tabulated quadrupole moment Q (Stone, IAEA, INDC(NDS)-0833, 2021). A site's number counts its element's sites in the structure's order.", "The remaining notes are on the crystal's structure and ground state.", "The gap in r²SCAN+rVV10 is typically 20 to 30% too narrow, by our tests."], "values": {"sites": {"K": {"Vzz_1e21_V_per_m2": -0.21, "asymmetry": 0.33, "Vzz_axis": "along b", "isotope": "39K", "quadrupole_coupling_size_MHz": 0.313, "highest_NQR_line_MHz": 0.159}, "Sr": {"Vzz_1e21_V_per_m2": 8.08, "asymmetry": 0.14, "isotope": "87Sr", "quadrupole_coupling_size_MHz": 59.6, "highest_NQR_line_MHz": 9.92}, "Cd": {"Vzz_1e21_V_per_m2": -7.81, "asymmetry": 0.53}, "S1": {"Vzz_1e21_V_per_m2": -4.79, "asymmetry": 0.29, "isotope": "33S", "quadrupole_coupling_size_MHz": 8.04, "highest_NQR_line_MHz": 4.08}, "S2": {"Vzz_1e21_V_per_m2": 9.81, "asymmetry": 0.08, "isotope": "33S", "quadrupole_coupling_size_MHz": 16.5, "highest_NQR_line_MHz": 8.24}}}, "structure": {"cell": {"a": 15.935, "b": 4.193, "c": 7.743, "beta": 110.49}, "sites": [["K", "4i", 0.121, 0, 0.5434], ["Sr", "2a", 0, 0, 0], ["Cd", "4i", 0.3287, 0, 0.0186], ["S", "4i", 0.2104, 0, 0.1913], ["S", "4i", 0.4807, 0, 0.2504]], "relaxed_in": "r²SCAN+rVV10", "starting_structure": "a calculated one from the Alexandria database"}, "ground_state": {"method": "r²SCAN+rVV10", "program": "dft", "energy_above_hull_meV_per_atom": 32, "magnetic_order": "none"}, "run_times": {"this_property": ["r²SCAN+rVV10 single point with electric field gradients (9 atoms, 160 k-points): 36 s on 4 vCPUs (Intel Xeon)."]}}